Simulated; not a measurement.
{"material": "rock-salt MgO with 4 Be for Mg in 16 formula units, with its cations in a quasi-random order, as a (111) film at +2% biaxial strain", "wanted": "its permittivity, soft modes and gap, as a capacitor's dielectric", "series": ["rock-salt MgO with n times 1 Be for Mg, with its cations in a quasi-random order, as a (111) film at +2% biaxial strain: the share changes", "rock-salt MgO with 4 Be for Mg in 16 formula units, with its cations in a quasi-random order, as a (hkl) film at +2% biaxial strain: the film's plane changes", "rock-salt MgO with 4 Be for Mg in 16 formula units, with its cations in a quasi-random order, as a (111) film under biaxial strain: the strain changes"], "method": "Plane-wave PAW DFT in VASP 6.6.1 (a patched build, r10), at 0 K and without spin, in a neutral periodic cell, Mg₁₂Be₄O₁₆. It has a cutoff of 600 eV, mostly the GW potentials, a correction for Pulay stress, and 16 k-points, moved a quarter of a step off Γ. Its cations' order is the one in that cell whose pair correlations are nearest to a random alloy's. The learned potential PET-MAD searched for distortions from 33 shaken starts, and PBEsol relaxed its lowest 2 minima and went on from the lowest. As each Be can leave its site in many ways, the stress-free cell at first had three searches, of which a later one replaced the first only if PBEsol put it 3 meV per formula unit lower. As the cell repeats, its added Be atoms form endless rows of sites under 4 Å apart. Each functional relaxed the atoms and the lattice itself, and went on downhill wherever a vibration at Γ was unstable, alone or with a strain, whose stiffness was taken from the learned potential. So only distortions with this cell's period were tried. PBEsol then relaxed the cell again from the lowest minimum of at least eight more searches, each four times as long as the first and from another seed. None ended in another form of this phase that was clearly lower. Lower forms may remain. The film is a bulk cell with no surfaces, which can stretch and shear out of its plane. Its strain is counted from the stress-free cell's lattice in the same functional, with the shear that its dopants' order gives it, and is positive in tension. Force constants are by central differences: along all 93 directions in PBEsol, and along the soft and polar ones (9 in r²SCAN+rVV10 and 15 in the LDA) in the others, with PBEsol's between the rest. Optical permittivities and Born charges are by perturbation theory, which VASP doesn't have for meta-GGAs. So each permittivity that is labelled r²SCAN+rVV10 has that functional's structure and forces, but PBEsol's optical part and Born charges on that structure. For fields of 1 MV/cm, the atoms are relaxed at fixed strain under the field's forces on their zero-field Born charges, with the symmetry that the field leaves. Gaps are on a finer mesh through Γ. A hybrid's is for the r²SCAN+rVV10 structure, as PBEsol's gap there plus the hybrid's change from it on a coarse mesh. The dielectric-dependent hybrid is PBE0 with its share of exact exchange set to 1 over PBEsol's mean optical permittivity there.", "definitions": "Permittivities are relative and at fixed strain, for one domain with classical ions at 0 K, and have no part from moving walls, hopping defects or carriers. a, b and c are the conventional axes of the ideal rock-salt structure, as this cell deforms them. Where it shears them, values along a, b and c are along the three perpendicular directions that lie nearest to them. A mean is a third of the trace. A numerical range is for every force constant being 0.1 eV/Å² stiffer or softer, and a permittivity is given as over a value where a direction that carries a dipole is too flat to resolve. The permittivity between two fields is the change in electric displacement over the change in field, each applied to the relaxed cell. An axis's soft mode is the lowest transverse vibration that gives at least a tenth of the ions' permittivity along it, or else the one that gives most. Where several give about a tenth, a slight change in the forces can change which that is. Even with no strain, a film's plane can split equal vibrations, and so their share. A negative frequency is an imaginary one. A polar distortion is one that allows a polarisation which the ions on their ideal sites wouldn't, and may be only a dopant's off-centring. Shifts are from the nearest ideal sites, less the anions' mean shift. Their polarisation has no part from the electrons, and includes that of the atoms that move around a dopant or vacancy, which isn't ferroelectricity. Space groups hold within 0.012 Å, and coordinations are Hoppe's effective ones. A cell's framework is the bonds of the cations on Mg's sites, up to 1.3 times each one's mean length. The cell counts as its phase while it keeps most of the ideal framework's bonds, gains few others, and keeps roughly its shape, so it may be tilted, distorted, or rebuilt around a dopant.", "known_errors": ["Against measurements, where the first method is judged by marks that were set beforehand. In these checks alone, a cell with any polar distortion counts as having a 1/ε of 0, since none of the measured crystals is ferroelectric.", "1/ε of rock-salt oxides at room temperature, in r²SCAN+rVV10, PBEsol and the LDA: 4 values are off by a mean 20%, 32% and 29%, or with signs −18%, −32% and −27% (mark 20%). That passes.", "1/ε between undoped oxides or their axes, in r²SCAN+rVV10, PBEsol and the LDA: 20 changes are off by 23%, 24% and 26% of their mean size (mark 50%); the sign is right in 20, 20 and 20 of 20 (mark 80%). That passes. Scored again afterwards, with each polar cell's own permittivity: 20 changes are off by 24%, 26% and 26% of their mean size; the sign is right in 20, 19 and 20 of 20.", "1/ε with doping or alloying, in rutile, perovskites and MgO, where Al in rutile has only a sign, in r²SCAN+rVV10, PBEsol and the LDA: 7 changes are off by 132%, 122% and 136% of their mean size (mark 50%); the sign is right in 8, 5 and 7 of 10 (mark 80%). That misses. Scored again afterwards, with each polar cell's own permittivity: 7 changes are off by 62%, 72% and 63% of their mean size; the sign is right in 8, 6 and 7 of 10.", "Anatase's soft mode under strain, with no measurement on strained rutile, in r²SCAN+rVV10, PBEsol and the LDA: 3 changes are off by 113%, 121% and 62% of their mean size (mark 50%); the sign is right in 3, 3 and 3 of 3 (mark 100%). That misses.", "The permittivity in a field has no check against measurements for such oxides.", "Undoped oxides' soft modes at room temperature, in r²SCAN+rVV10, PBEsol and the LDA: 11 values are off by a mean 17%, 27% and 15%, or with signs −14%, −27% and −9% (mark 15%). That misses.", "Lattice constants from rutile to RuO₂, IrO₂ and SnO₂, in r²SCAN+rVV10, PBEsol and the LDA: 6 changes are off by 10%, 17% and 16% of their mean size (mark 20%); the sign is right in 6, 6 and 6 of 6 (mark 100%). That passes.", "Undoped oxides' lattice constants at room temperature, in r²SCAN+rVV10, PBEsol and the LDA: 12 values are off by a mean 0.2%, 0.3% and 1.2%, or with signs −0.2%, −0.3% and −1.2% (mark 0.5%). That passes.", "Undoped oxides' optical permittivity, which for the first method is PBEsol's on its structure, in r²SCAN+rVV10, PBEsol and the LDA: 7 values are off by a mean 15%, 16% and 15%, or with signs 15%, 16% and 15% (mark 10%). That misses.", "Undoped oxides' gaps, mostly optical ones, in HSE06, the dielectric-dependent hybrid, r²SCAN+rVV10, PBEsol and the LDA: 18 values are off by a mean 8%, 6%, 29%, 42% and 40%, or with signs −2.6%, 3.0%, −29%, −42% and −40% (mark 10%); 11 changes are off by 38%, 20%, 38%, 48% and 43% of their mean size (mark 50%); the sign is right in 10, 11, 10, 9 and 10 of 11 (mark 80%). That passes.", "Measured films of about Mg₁₃Be₃O₁₆ have a permittivity of 18 (Lee and others), nearly twice MgO's, which this method misses: r²SCAN+rVV10 gives about 9.6, against MgO's 9.5.", "A finer k-mesh moved a soft mode's force constant by up to 0.1 eV/Å² in rutile, anatase and SrTiO₃, which is about 3% of a permittivity of 100, and 30% of one of 1,000. Equivalent axes can differ by as much. Four cases were repeated whole on finer meshes, which moved their gaps by under 1%.", "In the first 63 repeats in Quantum ESPRESSO, with other potentials, PBEsol's 1/ε differed by a median 3%. Soft crystals differed more: KTaO₃'s permittivity was about 330 here and 2,500 there, and BaO's 109 and 75.", "A doped cell is one arrangement, and not an average over them. So the arrangement, and the cell's shape, can decide the sign of a change, and of a trend with the share.", "The learned potential slightly favours polar forms. Of the first 135 cells that were searched again from another seed, two ended lower, by 1 and 4 meV per formula unit. "], "static_permittivity_normal_to_the_film": {"r²SCAN+rVV10": 9.63, "PBEsol": 10.2, "LDA": 9.58}, "static_permittivity_along_a_b_c": {"r²SCAN+rVV10": [10.2, 9.77, 10.4], "PBEsol": [10.9, 10.4, 11.1], "LDA": [10.3, 9.9, 10.4]}, "mean_static_permittivity": {"r²SCAN+rVV10": 10.1, "PBEsol": 10.8, "LDA": 10.2}, "principal_static_permittivities": {"r²SCAN+rVV10": [9.27, 9.82, 11.4], "PBEsol": [9.78, 10.4, 12.2], "LDA": [9.24, 9.62, 11.7]}, "optical_permittivity_along_a_b_c": {"PBEsol on the r²SCAN+rVV10 structure": [3.19, 3.18, 3.18], "PBEsol": [3.21, 3.2, 3.2], "LDA": [3.16, 3.15, 3.14]}, "normal to the film": {"static_permittivity's_numerical_range": {"r²SCAN+rVV10": [9.56, 9.7], "PBEsol": [10.1, 10.3], "LDA": [9.51, 9.65]}, "permittivity_between_fields_of_±1_MV_per_cm": {"r²SCAN+rVV10": 9.63, "PBEsol": 10.2, "LDA": 9.58}, "polarisation_gained_in_each_field_uC_per_cm2": {"r²SCAN+rVV10": [0.76, 0.76], "PBEsol": [0.81, 0.81], "LDA": [0.76, 0.76]}, "energy_stored_in_each_field_J_per_cm3": {"r²SCAN+rVV10": [0.38, 0.38], "PBEsol": [0.41, 0.41], "LDA": [0.38, 0.38]}}, "soft_mode_along_a_b_c_per_cm": {"r²SCAN+rVV10": [273, 384, 433], "PBEsol": [261, 368, 416], "LDA": [384, 382, 433]}, "its_share_of_the_ions'_permittivity": {"r²SCAN+rVV10": [0.07, 0.09, 0.11], "PBEsol": [0.08, 0.08, 0.11], "LDA": [0.08, 0.13, 0.11]}, "the_cell's_lowest_and_highest_optical_vibration_per_cm": {"PBEsol": [162, 946]}, "gap_eV": {"r²SCAN+rVV10": 5.21, "PBEsol": 4.22, "LDA": 4.56, "HSE06": 6.18, "dielectric-dependent hybrid": 7.57}, "dielectric-dependent_hybrid's_share_of_exact_exchange": 0.314, "space_group": {"r²SCAN+rVV10": "P1, whose arrangement is itself polar", "PBEsol": "P1, whose arrangement is itself polar", "LDA": "P1, whose arrangement is itself polar"}, "a_b_c_A": {"r²SCAN+rVV10": [4.203, 4.189, 4.223], "PBEsol": [4.221, 4.21, 4.241], "LDA": [4.167, 4.16, 4.186]}, "angles_deg": {"r²SCAN+rVV10": [92.5, 92.3, 89.4], "PBEsol": [92.5, 92.3, 89.5], "LDA": [92.4, 92.2, 89.6]}, "volume_per_formula_unit_A3": {"r²SCAN+rVV10": 18.55, "PBEsol": 18.81, "LDA": 18.11}, "mean_polar_shift_of_Mg_along_a_b_c_A": {"r²SCAN+rVV10": [-0.056, -0.049, 0.076], "PBEsol": [-0.058, -0.051, 0.077], "LDA": [-0.054, -0.048, 0.072]}, "polarisation_of_the_ions'_shifts_by_formal_charges_uC_per_cm2": {"r²SCAN+rVV10": 54.1, "PBEsol": 53.3, "LDA": 52.8}, "as_a_film": {"normal_along_a_b_c": [0.57, 0.58, 0.58], "mean_stress_in_the_plane_GPa": {"r²SCAN+rVV10": 6.3, "PBEsol": 5.7, "LDA": 6.1}, "energy_over_the_stress-free_cell_meV_per_formula_unit": {"r²SCAN+rVV10": 14.7, "PBEsol": 13.4, "LDA": 13.9}}, "what_explains_them_in_r²SCAN+rVV10": {"by_element": {"Be": {"mean_bond_A": 1.594, "shortest_bond_A": 1.544, "coordination": 2.9, "largest_shift_A": 1.03, "mean_PBEsol_born_charge_along_a_b_c_e": [1.84, 1.82, 1.78]}, "Mg": {"mean_bond_A": 2.099, "shortest_bond_A": 1.974, "coordination": 5.7, "largest_shift_A": 0.28, "mean_PBEsol_born_charge_along_a_b_c_e": [1.99, 1.99, 1.99]}, "O": {"largest_shift_A": 0.3, "mean_PBEsol_born_charge_along_a_b_c_e": [-1.95, -1.95, -1.94]}}, "framework's_bonds": {"ideal": 96, "lost": 12, "new": 0}, "valence_edge": {"over_the_mean_potential_at_the_oxygen_cores_eV": 121.54, "elements'_shares": {"O": 0.97}}, "conduction_edge": {"over_the_mean_potential_at_the_oxygen_cores_eV": 126.75, "elements'_shares": {"O": 0.51, "Mg": 0.35, "Be": 0.14}}}, "changes": {"from": "rock-salt MgO with 4 Be for Mg in 16 formula units, with its cations in a quasi-random order, as a (111) film at 0% biaxial strain", "1000 over the static permittivity normal to the film": {"r²SCAN+rVV10": -6.5, "PBEsol": -6.3, "LDA": -5.1, "methods_agree_on_the_sign": "yes"}, "1000 over the mean static permittivity": {"r²SCAN+rVV10": -5.6, "PBEsol": -5.1, "LDA": -3.9, "methods_agree_on_the_sign": "yes"}, "the permittivity between fields of ±1 MV/cm normal to the film": {"r²SCAN+rVV10": 0.57, "PBEsol": 0.62, "LDA": 0.44, "methods_agree_on_the_sign": "yes"}, "the gap, in eV": {"r²SCAN+rVV10": -0.3, "PBEsol": -0.28, "LDA": -0.29, "HSE06": -0.31, "dielectric-dependent hybrid": -0.33, "methods_agree_on_the_sign": "yes"}}, "r²SCAN+rVV10_structure": {"cell_A": [[4.144, 4.113, 4.036], [4.306, 4.297, -4.406], [-4.097, 4.262, -4.226]], "fractional_positions": {"Be": "0.2237 0.9145 0.7441; 0.9968 0.9079 0.9790; 0.9858 0.6383 0.7494; 0.7581 0.3891 0.7648", "Mg": "0.0101 0.2624 0.2447; 0.2495 0.2328 0.0052; 0.9996 0.4971 0.4950; 0.4888 0.2479 0.7569; 0.2604 0.5029 0.2478; 0.2555 0.7640 0.4921; 0.5087 0.0076 0.5134; 0.7633 0.0140 0.2525; 0.7662 0.2468 0.5070; 0.5051 0.7701 0.2566; 0.4999 0.5073 0.9988; 0.7295 0.7640 0.9913", "O": "0.0129 0.0192 0.5011; 0.9724 0.2863 0.7437; 0.0035 0.5221 0.9866; 0.5177 0.0095 0.0216; 0.2722 0.0068 0.2715; 0.5188 0.5024 0.5246; 0.0106 0.7740 0.2212; 0.2264 0.5159 0.7478; 0.2497 0.2807 0.4851; 0.5112 0.2639 0.2544; 0.7550 0.0120 0.7663; 0.4580 0.7873 0.7552; 0.2336 0.7871 0.9850; 0.7463 0.5160 0.2461; 0.7380 0.2858 0.9825; 0.7727 0.7644 0.5085"}}, "notes_on_the_results": {"doubts": ["The dopants have one of several orientations to the film, the same at every strain. In the stress-free cell, PBEsol's permittivity is 9.59 normal to this plane, and 9.59 to 11.9 over the planes that are equivalent without dopants or distortions."]}, "run_times": ["a search with the learned potential PET-MAD, 11 runs (32 atoms): 123 to 322 s each on 16 vCPUs (AMD EPYC, Intel Xeon).", "a search with the learned potential PET-MAD, 9 runs (32 atoms): 151 to 281 s each on 32 vCPUs (AMD EPYC, Intel Xeon).", "PBEsol relaxation in VASP, 15 runs (32 atoms): 66 to 136 s each on 32 vCPUs (AMD EPYC, Intel Xeon).", "PBEsol forces on displaced atoms in VASP, 28 runs (32 atoms): 299 to 907 s each on 32 vCPUs (AMD EPYC, Intel Xeon).", "r²SCAN+rVV10 relaxation in VASP, 2 runs (32 atoms): 440 to 549 s each on 32 vCPUs (AMD EPYC).", "PBEsol permittivity and Born charges by perturbation theory in VASP, 4 runs (32 atoms): 273 to 351 s each on 32 vCPUs (AMD EPYC).", "r²SCAN+rVV10 forces on displaced atoms in VASP, 12 runs (32 atoms): 244 to 558 s each on 32 vCPUs (AMD EPYC, Intel Xeon).", "r²SCAN+rVV10 relaxation under constant forces in VASP, 4 runs (32 atoms): 285 to 407 s each on 32 vCPUs (AMD EPYC).", "PBEsol relaxation under constant forces in VASP, 4 runs (32 atoms): 81 to 648 s each on 32 vCPUs (AMD EPYC).", "LDA relaxation in VASP, 2 runs (32 atoms): 72 to 110 s each on 32 vCPUs (AMD EPYC, Intel Xeon).", "LDA forces on displaced atoms in VASP, 6 runs (32 atoms): 139 to 469 s each on 32 vCPUs (AMD EPYC, Intel Xeon).", "LDA permittivity and Born charges by perturbation theory in VASP, 2 runs (32 atoms): 254 to 335 s each on 32 vCPUs (AMD EPYC).", "LDA relaxation under constant forces in VASP, 4 runs (32 atoms): 61 to 95 s each on 32 vCPUs (AMD EPYC, Intel Xeon).", "r²SCAN+rVV10 levels on a fine mesh in VASP (32 atoms): 119 s on 32 vCPUs (Intel Xeon).", "PBEsol levels on a fine mesh in VASP, 3 runs (32 atoms): 67 to 128 s each on 32 vCPUs (AMD EPYC).", "LDA levels on a fine mesh in VASP (32 atoms): 91 s on 32 vCPUs (AMD EPYC).", "HSE06 single point in VASP, 2 runs (32 atoms): 508 to 606 s each on 32 vCPUs (AMD EPYC).", "dielectric-dependent hybrid single point in VASP (32 atoms): 430 s on 32 vCPUs (AMD EPYC)."]}